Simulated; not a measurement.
{"formula": "Cu2GeO4", "space_group": "I4_1/amd", "property": "refractive index and optical absorption", "method": {"name": "r²SCAN by independent particles, moved to HSE06's gap, without excitons, local fields, phonons or spin–orbit coupling", "program": "dft", "known_error": "We have no test on magnets, and in our tests on 54 other crystals with direct gaps over 1.2 eV, it missed the refractive index measured below the gap by 3% on average."}, "notes": ["The onsets share the error of HSE06's gap. In our tests on nine magnetic oxides of copper, HSE06's gap was always wider than the measured one, by 1.4 eV on average.", "The remaining notes are on the crystal's structure and ground state.", "r²SCAN can choose the wrong magnetic order, or give one to a crystal that really has none."], "caution": "Some of these results are doubtful; see the notes after them.", "values": {"refractive_index_at_long_wavelengths": 2.03, "electronic_permittivity": 4.13, "refractive_index_at_589_nm": 2.1, "refractive_index_at_589_nm_by_polarisation": {"across c": 2.2, "along c": 1.88}, "birefringence_at_long_wavelengths": 0.267, "birefringence_at_589_nm": 0.316, "abbe_number": 20, "onset_of_direct_absorption_at_1_per_μm_eV": 4.04, "onset_above_band_gap_eV": 0.04, "onset_of_direct_absorption_at_10_per_μm_eV": 4.28, "direct_absorption_at_589_nm_per_μm": 0, "efficiency_of_an_ideal_solar_cell_0.5_μm_thick_by_direct_absorption_percent": 0.0}, "structure": {"origin_choice": 2, "cell": {"a": 5.556, "c": 9.809}, "sites": [["Cu", "8c", 0, 0, 0], ["Ge", "4b", 0, 0.25, 0.375], ["O", "16h", 0, 0.0094, 0.73]], "relaxed_in": "r²SCAN", "starting_structure": "a calculated one from the Materials Project"}, "ground_state": {"method": "r²SCAN", "program": "dft", "energy_above_hull_meV_per_atom": 42, "magnetic_order": "antiferromagnetic"}, "notes_on_the_results": {"notes": ["Every transition is moved up by 2.43 eV, which makes the least direct gap 4.03 eV, as in HSE06. The band gap in HSE06 is 4.00 eV, and without phonons nothing is absorbed between the two.", "The transition across r²SCAN's least direct gap is forbidden or nearly so: its Kane energy 2|p|²/m is under 0.01 eV. No transition at that point up to 3.0 eV higher has a mean Kane energy of 1 eV.", "The polarisations' onsets lie close together: their spread, from where one reaches 1 per μm to where all do, is 0.02 eV.", "Up to 11 eV, the mean ε₂, smoothed, has peaks of 6.1 at 4.4 eV and 3.7 at 8.0 eV.", "The shift exceeds the gap that it corrects, so the strength of the absorption near the edge is uncertain. Where that absorption is strong, the index is uncertain too, even at long wavelengths. In a magnet one shift for all transitions is crude, and those within an ion's own shell, which colour many such crystals, are missing. Its magnetic order, with its orbitals, has less symmetry than the given structure, and so adds to any difference between polarisations. Domains, or warmth, would average that part out.", "The order of its spins splits polarisations that the given structure makes alike, so the spread of the onsets is unsure, and the birefringence may owe something to that order.", "The remaining notes are on the crystal's structure and ground state.", "Without a U, the gap in r²SCAN of a compound with moments on an open d shell can be several times too narrow."]}, "run_times": {"this_property": ["HSE06 single point with band energies (28 atoms, 32 k-points, bands at 4 k-points, spin-polarised): 7.8 min on 16 vCPUs (AMD EPYC).", "r²SCAN single point with independent-particle optics, 2 runs (28 atoms, 128 k-points, spin-polarised): 36 s (1 k-point for the optics, 38 empty bands) and 23 min (72 empty bands) on 16 vCPUs.", "Together these used 8.3 vCPU-hours."]}}